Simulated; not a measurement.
{"formula": "In3SCl7", "space_group": "P3m1", "property": "orbital make-up of the electronic states", "method": {"name": "r²SCAN+rVV10, with Löwdin's projections of the states", "program": "our DFT code", "known_error": "In our tests on 61 crystals, our DFT code and VASP agreed within 0.05 eV on a centre and 1 point on a share nine times in ten, but another choice of orbitals often changes a share by 10 to 60% of itself, and typically moves a centre by 0.1 eV, or by 0.3 for an early metal's d and 0.7 for a metal's p."}, "notes": ["Our DFT code projects the states on free atoms' orbitals, made orthogonal by Löwdin's method, and our own script averages over energy, so counts and shares are approximate.", "A shell's centre is the mean energy of the middle 80% of its filled states, over all its element's atoms, and its marks are the means around their 10% and 90% points. Its count includes its share of the bonds, so a formally empty shell has one too.", "Energies are from the valence-band top, and states are counted down to −17 eV. A shell may have gaps between its marks, so its centre is a mean and needn't be a level. Weight in a distant band can pull a mark far out, and the centre too.", "The shares of the highest filled and the lowest empty state are means over any states that are degenerate with them. Those within 0.3 eV can differ, since a flatter band nearby can outweigh that state.", "The rest of the states lies in shells that aren't named, such as most elements' outer s, or in no orbital, as between the atoms.", "These states are calculated without spin–orbit coupling, which would split In 5p.", "The remaining notes are on the crystal's structure and ground state.", "The gap of a halide in r²SCAN+rVV10 is typically 25 to 35% too narrow, by our tests."], "structure": {"cell": {"a": 7.41, "c": 5.912}, "sites": [["In", "3d", 0.159, 0.841, 0], ["S", "1a", 0, 0, 0.2445], ["Cl", "1b", "1/3", "2/3", 0.7498], ["Cl", "3d", 0.4949, 0.5051, 0.2246], ["Cl", "3d", 0.8366, 0.1634, 0.7444]], "relaxed_in": "r²SCAN+rVV10", "starting_structure": "a calculated one, made by putting other elements into a structure from the Materials Project or the Crystallography Open Database and relaxing it with the learned potential PET-OMat"}, "values": {"filled_shells": {"In 5s": {"electrons_per_atom": 0.8, "centre_eV": -5.74, "lower_mark_eV": -14.0, "upper_mark_eV": -3.6}, "In 5p": {"electrons_per_atom": 1.4, "centre_eV": null, "lower_mark_eV": null, "upper_mark_eV": -1.7}, "S 3p": {"electrons_per_atom": 4.6, "centre_eV": -1.05, "lower_mark_eV": -4.0, "upper_mark_eV": -0.1}, "Cl 3p": {"electrons_per_atom": 5.4, "centre_eV": -1.86, "lower_mark_eV": -4.0, "upper_mark_eV": -0.6}}, "shares_within_0.3_eV_of_the_valence_band_top_percent": {"S 3p": 52, "Cl 3p": 43, "In 5p": 2, "the rest": 3}, "shares_within_0.3_eV_of_the_conduction_band_bottom_percent": {"In 5s": 53, "Cl 3p": 23, "S 3p": 8, "In 5p": 3, "the rest": 13}, "shares_of_the_highest_filled_state_percent": {"S 3p": 54, "Cl 3p": 41, "In 5p": 1, "the rest": 3}, "shares_of_the_lowest_empty_state_percent": {"In 5s": 55, "Cl 3p": 20, "S 3p": 8, "In 5p": 2, "the rest": 15}}, "ground_state": {"method": "r²SCAN+rVV10", "program": "our DFT code", "energy_above_hull_meV_per_atom": 17, "magnetic_order": "none"}, "notes_on_the_results": {"notes": ["Part of In 5p lies far down, among the s bands, which pull its lower mark down to −14.7 eV, and can pull its centre too, which comes out at −6.78 eV, so neither is given as a value."]}, "run_times": {"this_property": ["Our DFT code, r²SCAN+rVV10 single point with density of states (11 atoms, 80 k-points, 810-point k-mesh for the density of states): 33 s on 16 vCPUs (Intel Xeon)."]}}